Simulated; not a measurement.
{"material": "Ag₃In on diamond(111)", "family": "contacts to diamond", "design": {"semiconductor": "diamond", "face": "(111)", "contact": "Ag3In", "termination": null}, "name": "Ag₃In on diamond(111)", "semiconductor": "diamond", "semiconductor_face": "(111)", "contact": "Ag3In", "contact_structure": "relaxed from COD 1510013", "contact_space_group": "Pm-3m", "spin": "none, so any magnetic order is left out", "terminating_element": null, "segregated_element": null, "method": "Periodic cells of alternating semiconductor and contact, each with two interfaces and its own orientation of the contact, which takes the strain. The learned potential PET-MAD chose each cell's endings and arrangement. Our DFT code then relaxed all but the semiconductor's middle in r²SCAN (PAW, 480 eV). A barrier joins r²SCAN's Fermi level to the bulk's HSE06 band edges through the electrostatic potential in that middle, with spin–orbit coupling in the valence edge. It and the interface energy are means of the cell's two interfaces. The interface energy is against the bulk semiconductor and the strained contact, whose strain energy is the learned potential's, at the chemical potentials given, which are in the middle of any range that is left free, and against the pure element for any added atoms. That with no reservoir has each cell at the potentials that favour it least, of those that the two crystals allow. A relaxation has settled once its forces are under 0.12 eV/Å and the next step promises under 0.03 eV, or once they are under 0.35 eV/Å and two steps have gained under 0.03 eV.", "check_against_measurements": {"summary": "This method failed its comparison with measurements on such contacts. Against published hole barriers of 38 contacts on bare or terminated diamond, it was 0.62 eV off (root mean square), and 0.31 eV too high on average. The difference between two contacts or terminations was 0.66 eV off, which ties with the 0.67 eV of predicting none. Compounds and interface energies are unchecked. That comparison came before terminated faces were made to keep their order, and a rerun of most of those cases was no better. The calculated gap is 5.30 eV, against a measured 5.47 (as quoted by Baumann and Nemanich, Journal of Applied Physics 83, 2072, 1998). So these values are this method's, and aren't known to be a real contact's.", "properties": {}}, "notes": ["with one cell, the barrier is that of the arrangement found, and another search could give a different one", "every interface is clean and at 0 K; the search lets the outer 3 to 4 Å of each crystal mix, which for a reactive metal can take up most or all of the contact, as that may be only 11 Å thick", "the search is short and can miss the lowest arrangement, and the barriers have no image lowering or band bending", "the k-mesh is shifted to leave out the zone's centre, so states at a band's very edge aren't sampled; a negative barrier means that the Fermi level lies in the band, and its size is rough", "VASP supplied the band edges' small steps from the k-mesh to the true extrema, and the spin–orbit shift"], "electron_barrier_eV": 4.05, "hole_barrier_eV": 1.25, "hse06_band_gap_eV": 5.3, "interface_energy_J_per_m2": 3.8, "interface_energy_with_no_reservoir_J_per_m2": 3.84, "values_are": "means over the cells", "cells_without_a_result": 0, "barrier_standard_error_eV": 0.14, "barrier_standard_error_is": "from the 0.14 eV by which such a contact's cells usually scatter", "chemical_potentials_against_the_elements_eV": {"C": 0.0, "Ag": -0.03, "In": -0.08}, "cells": [{"contact_face": "(100)", "contact_strains_percent": [4.2, 0.2], "area_angstrom2": 54.9, "formula": "C200Ag29In13", "electron_barrier_eV": 4.05, "hole_barrier_eV": 1.25, "interface_energy_J_per_m2": 3.8, "k_mesh": [6, 2, 1], "largest_force_eV_per_angstrom": 0.316, "relaxation_settled": true, "thickest_mixed_layer_angstrom": 0.0, "contact_atoms": 42, "contact_atoms_over_3.6_angstrom_from_the_semiconductors": 30, "structure_from_the_learned_potential": {"lattice_angstrom": [[0.0, 4.361, 0.0], [-12.589, 0.0, 0.0], [1.683, 0.731, 35.545]], "species": ["Ag", "Ag", "Ag", "Ag", "Ag", "Ag", "Ag", "Ag", "In", "In", "In", "In", "C", "C", "C", "C", "C", "C", "C", "C", "C", "C", "C", "C", "C", "C", "C", "C", "C", "C", "C", "C", "C", "C", "C", "C", "C", "C", "C", "C", "C", "C", "C", "C", "C", "C", "C", "C", "C", "C", "C", "C", "C", "C", "C", "C", "C", "C", "C", "C", "C", "C", "C", "C", "C", "C", "C", "C", "C", "C", "C", "C", "C", "C", "C", "C", "C", "C", "C", "C", "C", "C", "C", "C", "C", "C", "C", "C", "C", "C", "C", "C", "C", "C", "C", "C", "C", "C", "C", "C", "C", "C", "C", "C", "C", "C", "C", "C", "C", "C", "C", "C", "C", "C", "C", "C", "C", "C", "C", "C", "C", "C", "C", "C", "C", "C", "C", "C", "C", "C", "C", "C", "C", "C", "C", "C", "C", "C", "C", "C", "C", "C", "C", "C", "C", "C", "C", "C", "C", "C", "C", "C", "C", "C", "C", "C", "C", "C", "C", "C", "C", "C", "C", "C", "C", "C", "C", "C", "C", "C", "C", "C", "C", "C", "C", "C", "C", "C", "C", "C", "C", "C", "C", "C", "C", "C", "C", "C", "C", "C", "C", "C", "C", "C", "C", "C", "C", "C", "C", "C", "C", "C", "C", "C", "C", "C", "C", "C", "C", "C", "C", "C", "In", "In", "In", "Ag", "Ag", "Ag", "Ag", "Ag", "Ag", "Ag", "Ag", "Ag", "Ag", "In", "Ag", "In", "Ag", "In", "Ag", "Ag", "Ag", "Ag", "Ag", "Ag", "Ag", "In", "Ag", "In", "Ag", "In"], "cartesian_positions_angstrom": [[-0.758, 4.042, -14.778], [-9.322, 4.041, -14.767], [-11.333, 1.835, -14.76], [-2.956, 1.824, -14.715], [-7.125, 1.823, -14.713], [-5.041, 3.976, -14.622], [-0.801, 1.863, -12.776], [-9.272, 1.862, -12.772], [-7.371, 3.954, -12.7], [-2.7, 3.957, -12.7], [-5.034, 1.692, -12.54], [-11.333, 3.949, -12.519], [-1.256, 2.179, -10.549], [-8.817, 2.174, -10.542], [-2.53, 4.361, -10.514], [-3.788, 2.18, -10.516], [-5.032, 0.014, -10.504], [-6.284, 2.179, -10.515], [-10.084, -0.002, -10.512], [-7.544, 4.361, -10.517], [-12.572, 4.363, -10.511], [-11.328, 2.187, -10.483], [-1.253, 0.722, -10.094], [-8.819, 0.721, -10.085], [-5.035, 2.921, -10.061], [-2.522, 2.9, -10.076], [-10.072, 2.903, -10.064], [-11.324, 0.734, -10.051], [-7.549, 2.899, -10.071], [-0.001, 2.909, -10.07], [-3.785, 0.733, -10.05], [-6.285, 0.729, -10.049], [-1.255, 0.727, -8.483], [-2.52, 2.899, -8.481], [-8.807, 0.724, -8.476], [-7.553, 2.904, -8.474], [-3.776, 0.727, -8.469], [-5.037, 2.911, -8.471], [-10.075, 2.912, -8.466], [-0.002, 2.905, -8.47], [-6.294, 0.73, -8.465], [-11.323, 0.736, -8.461], [-8.814, 3.633, -7.973], [-3.776, 3.634, -7.971], [-12.585, 1.455, -7.969], [-6.294, 3.635, -7.967], [-1.263, 3.635, -7.981], [-2.516, 1.449, -7.973], [-7.552, 1.455, -7.971], [-5.033, 1.456, -7.968], [-10.062, 1.456, -7.967], [-11.332, 3.636, -7.969], [-5.032, 1.458, -6.421], [-1.26, 3.639, -6.429], [-6.292, 3.637, -6.422], [-8.813, 3.632, -6.422], [-3.771, 3.632, -6.423], [-2.51, 1.457, -6.423], [-7.551, 1.452, -6.422], [0.002, 1.459, -6.421], [-11.324, 3.634, -6.422], [-10.068, 1.451, -6.42], [0.001, 4.363, -5.912], [-5.03, 0.001, -5.914], [-3.77, 2.181, -5.909], [-6.294, 2.187, -5.91], [-1.256, 2.187, -5.911], [-7.553, -0.003, -5.908], [-8.81, 2.176, -5.908], [-2.513, 0.005, -5.915], [-11.325, 2.18, -5.905], [-10.069, 4.364, -5.907], [-12.582, 0.003, -4.365], [-3.77, 2.184, -4.368], [-6.296, 2.179, -4.367], [-5.031, 4.364, -4.369], [-11.327, 2.184, -4.365], [-2.516, 0.005, -4.372], [-1.256, 2.186, -4.371], [-7.553, -0.0, -4.365], [-10.065, -0.001, -4.367], [-8.815, 2.177, -4.366], [-3.774, 0.731, -3.852], [-5.034, 2.906, -3.857], [-1.254, 0.733, -3.856], [-2.514, 2.911, -3.852], [-11.322, 0.732, -3.855], [0.002, 2.908, -3.853], [-8.808, 0.726, -3.85], [-10.067, 2.906, -3.848], [-6.294, 0.725, -3.85], [-7.557, 2.905, -3.856], [-3.777, 0.727, -2.313], [-5.036, 2.907, -2.313], [-1.259, 0.727, -2.313], [-2.518, 2.907, -2.313], [-11.33, 0.727, -2.313], [0.0, 2.907, -2.313], [-8.812, 0.727, -2.313], [-10.071, 2.907, -2.313], [-6.294, 0.727, -2.313], [-7.553, 2.907, -2.313], [-2.518, 1.454, -1.799], [-3.777, 3.634, -1.799], [0.0, 1.454, -1.799], [-1.259, 3.634, -1.799], [-10.071, 1.454, -1.799], [-11.33, 3.634, -1.799], [-7.553, 1.454, -1.799], [-8.812, 3.634, -1.799], [-5.036, 1.454, -1.799], [-6.294, 3.634, -1.799], [-2.518, 1.454, -0.257], [-3.777, 3.634, -0.257], [0.0, 1.454, -0.257], [-1.259, 3.634, -0.257], [-10.071, 1.454, -0.257], [-11.33, 3.634, -0.257], [-7.553, 1.454, -0.257], [-8.812, 3.634, -0.257], [-5.036, 1.454, -0.257], [-6.294, 3.634, -0.257], [-1.259, 2.18, 0.257], [-2.518, 4.361, 0.257], [-11.33, 2.18, 0.257], [0.0, 4.361, 0.257], [-8.812, 2.18, 0.257], [-10.071, 4.361, 0.257], [-6.294, 2.18, 0.257], [-7.553, 4.361, 0.257], [-3.777, 2.18, 0.257], [-5.036, 4.361, 0.257], [-1.259, 2.18, 1.799], [-2.518, 4.361, 1.799], [-11.33, 2.18, 1.799], [0.0, 4.361, 1.799], [-8.812, 2.18, 1.799], [-10.071, 4.361, 1.799], [-6.294, 2.18, 1.799], [-7.553, 4.361, 1.799], [-3.777, 2.18, 1.799], [-5.036, 4.361, 1.799], [0.0, 2.907, 2.313], [-1.259, 0.727, 2.313], [-10.071, 2.907, 2.313], [-11.33, 0.727, 2.313], [-7.553, 2.907, 2.313], [-8.812, 0.727, 2.313], [-5.036, 2.907, 2.313], [-6.294, 0.727, 2.313], [-2.518, 2.907, 2.313], [-3.777, 0.727, 2.313], [-0.002, 2.903, 3.857], [-1.26, 0.728, 3.865], [-10.076, 2.913, 3.852], [-11.332, 0.729, 3.857], [-7.556, 2.904, 3.853], [-8.814, 0.731, 3.854], [-5.037, 2.905, 3.851], [-6.299, 0.728, 3.855], [-2.512, 2.904, 3.858], [-3.773, 0.726, 3.857], [-10.073, 1.46, 4.363], [-11.337, 3.637, 4.366], [-5.038, 1.453, 4.366], [-8.811, 3.635, 4.361], [-6.298, 3.631, 4.36], [-3.775, 3.629, 4.36], [-2.517, 1.453, 4.375], [-0.001, 1.454, 4.371], [-1.256, 3.633, 4.372], [-7.554, 1.453, 4.374], [-11.333, 3.631, 5.906], [-10.07, 1.46, 5.909], [-5.032, 1.458, 5.911], [-3.776, 3.633, 5.901], [-6.301, 3.633, 5.904], [-8.817, 3.634, 5.906], [-2.515, 1.453, 5.928], [-12.59, 1.451, 5.924], [-7.556, 1.45, 5.931], [-1.259, 3.632, 5.927], [-10.075, 0.003, 6.389], [-5.038, -0.001, 6.384], [-11.329, 2.184, 6.412], [-3.775, 2.185, 6.408], [-6.292, 2.185, 6.408], [-8.814, 2.187, 6.418], [-2.521, -0.005, 6.422], [-12.584, 4.357, 6.423], [-7.558, 4.352, 6.424], [-1.256, 2.181, 6.434], [-10.078, 4.364, 7.95], [-5.044, 0.0, 7.947], [-11.326, 2.181, 8.016], [-3.79, 2.183, 8.013], [-2.542, 4.358, 8.03], [-12.584, -0.008, 8.033], [-6.3, 2.192, 8.028], [-8.82, 2.183, 8.037], [-7.557, 4.354, 8.047], [-1.268, 2.185, 8.06], [-5.038, 2.926, 8.424], [-10.076, 2.929, 8.425], [-11.316, 0.728, 8.437], [-3.808, 0.731, 8.439], [-8.828, 0.72, 8.45], [-6.288, 0.729, 8.443], [-1.268, 0.715, 8.472], [-12.578, 2.897, 8.488], [-2.541, 2.904, 8.489], [-7.56, 2.897, 8.504], [-5.328, 0.307, 10.462], [-9.784, 0.306, 10.467], [-1.255, 0.327, 10.648], [-11.839, 2.576, 10.659], [-3.264, 2.581, 10.658], [-7.556, 2.599, 10.722], [-7.558, 0.404, 12.608], [-5.42, 2.551, 12.622], [-9.69, 2.551, 12.634], [-3.379, 0.398, 12.661], [-11.723, 0.395, 12.669], [-1.256, 2.554, 12.691], [-11.748, 2.575, 14.706], [-9.636, 0.392, 14.702], [-7.549, 2.576, 14.622], [-5.467, 0.391, 14.681], [-3.364, 2.574, 14.689], [-1.259, 0.391, 14.698], [-11.768, 0.397, 16.74], [-9.628, 2.575, 16.712], [-7.524, 0.396, 16.717], [-5.458, 2.572, 16.721], [-3.368, 0.392, 16.722], [-1.277, 2.572, 16.736], [-11.761, 2.583, 18.762], [-9.641, 0.397, 18.708], [-7.533, 2.583, 18.772], [-5.43, 0.39, 18.792], [-3.364, 2.563, 18.789], [-1.289, 0.39, 18.792]]}, "structure_relaxed_in_r2scan": {"lattice_angstrom": [[0.0, 4.361, 0.0], [-12.589, 0.0, 0.0], [1.67, 0.566, 35.302]], "species": ["Ag", "Ag", "Ag", "Ag", "Ag", "Ag", "Ag", "Ag", "In", "In", "In", "In", "C", "C", "C", "C", "C", "C", "C", "C", "C", "C", "C", "C", "C", "C", "C", "C", "C", "C", "C", "C", "C", "C", "C", "C", "C", "C", "C", "C", "C", "C", "C", "C", "C", "C", "C", "C", "C", "C", "C", "C", "C", "C", "C", "C", "C", "C", "C", "C", "C", "C", "C", "C", "C", "C", "C", "C", "C", "C", "C", "C", "C", "C", "C", "C", "C", "C", "C", "C", "C", "C", "C", "C", "C", "C", "C", "C", "C", "C", "C", "C", "C", "C", "C", "C", "C", "C", "C", "C", "C", "C", "C", "C", "C", "C", "C", "C", "C", "C", "C", "C", "C", "C", "C", "C", "C", "C", "C", "C", "C", "C", "C", "C", "C", "C", "C", "C", "C", "C", "C", "C", "C", "C", "C", "C", "C", "C", "C", "C", "C", "C", "C", "C", "C", "C", "C", "C", "C", "C", "C", "C", "C", "C", "C", "C", "C", "C", "C", "C", "C", "C", "C", "C", "C", "C", "C", "C", "C", "C", "C", "C", "C", "C", "C", "C", "C", "C", "C", "C", "C", "C", "C", "C", "C", "C", "C", "C", "C", "C", "C", "C", "C", "C", "C", "C", "C", "C", "C", "C", "C", "C", "C", "C", "C", "C", "C", "C", "C", "C", "C", "C", "In", "In", "In", "Ag", "Ag", "Ag", "Ag", "Ag", "Ag", "Ag", "Ag", "Ag", "Ag", "In", "Ag", "In", "Ag", "In", "Ag", "Ag", "Ag", "Ag", "Ag", "Ag", "Ag", "In", "Ag", "In", "Ag", "In"], "cartesian_positions_angstrom": [[-0.747, 4.088, -14.798], [-9.306, 4.087, -14.795], [-11.321, 1.873, -14.769], [-2.919, 1.864, -14.7], [-7.13, 1.862, -14.693], [-5.029, 4.036, -14.559], [-0.751, 1.926, -12.779], [-9.305, 1.924, -12.781], [-7.375, 4.016, -12.716], [-2.679, 4.022, -12.72], [-5.028, 1.805, -12.506], [-11.319, 4.081, -12.53], [-1.251, 2.178, -10.545], [-8.822, 2.176, -10.54], [-2.526, 4.354, -10.52], [-3.79, 2.175, -10.502], [-5.034, 0.01, -10.468], [-6.278, 2.178, -10.505], [-10.086, -0.001, -10.507], [-7.544, 4.354, -10.52], [-12.574, 4.36, -10.508], [-11.328, 2.179, -10.461], [-1.255, 0.725, -10.093], [-8.815, 0.723, -10.089], [-5.034, 2.923, -10.043], [-2.517, 2.894, -10.082], [-10.073, 2.908, -10.067], [-11.33, 0.737, -10.047], [-7.553, 2.894, -10.082], [0.003, 2.906, -10.07], [-3.778, 0.723, -10.047], [-6.29, 0.725, -10.05], [-1.254, 0.728, -8.489], [-2.518, 2.899, -8.483], [-8.812, 0.727, -8.486], [-7.559, 2.898, -8.482], [-3.776, 0.728, -8.468], [-5.036, 2.916, -8.463], [-10.066, 2.908, -8.471], [-0.003, 2.916, -8.472], [-6.291, 0.724, -8.47], [-11.33, 0.732, -8.461], [-8.811, 3.638, -7.98], [-3.772, 3.637, -7.972], [-12.586, 1.462, -7.972], [-6.301, 3.632, -7.967], [-1.264, 3.636, -7.978], [-2.515, 1.449, -7.976], [-7.55, 1.448, -7.977], [-5.035, 1.458, -7.965], [-10.071, 1.455, -7.968], [-11.326, 3.634, -7.972], [-5.034, 1.457, -6.421], [-1.259, 3.637, -6.425], [-6.295, 3.632, -6.421], [-8.81, 3.639, -6.426], [-3.778, 3.632, -6.424], [-2.514, 1.45, -6.425], [-7.557, 1.453, -6.427], [-0.002, 1.46, -6.424], [-11.328, 3.637, -6.425], [-10.066, 1.454, -6.42], [0.001, 4.365, -5.912], [-5.037, 0.002, -5.91], [-3.771, 2.179, -5.91], [-6.297, 2.18, -5.913], [-1.26, 2.184, -5.913], [-7.55, 0.0, -5.912], [-8.81, 2.184, -5.91], [-2.518, -0.003, -5.914], [-11.327, 2.181, -5.913], [-10.071, 4.363, -5.912], [-12.589, -0.001, -4.367], [-3.778, 2.178, -4.367], [-6.294, 2.183, -4.369], [-5.036, 4.366, -4.367], [-11.327, 2.179, -4.369], [-2.514, -0.003, -4.37], [-1.259, 2.184, -4.369], [-7.554, -0.001, -4.369], [-10.066, 0.003, -4.369], [-8.816, 2.183, -4.366], [-3.773, 0.724, -3.854], [-5.034, 2.911, -3.855], [-1.258, 0.73, -3.856], [-2.52, 2.904, -3.853], [-11.33, 0.726, -3.856], [0.003, 2.906, -3.856], [-8.808, 0.729, -3.854], [-10.074, 2.911, -3.852], [-6.298, 0.728, -3.855], [-7.556, 2.908, -3.855], [-3.777, 0.727, -2.313], [-5.036, 2.907, -2.313], [-1.259, 0.727, -2.313], [-2.518, 2.907, -2.313], [-11.33, 0.727, -2.313], [0.0, 2.907, -2.313], [-8.812, 0.727, -2.313], [-10.071, 2.907, -2.313], [-6.294, 0.727, -2.313], [-7.553, 2.907, -2.313], [-2.518, 1.454, -1.799], [-3.777, 3.634, -1.799], [0.0, 1.454, -1.799], [-1.259, 3.634, -1.799], [-10.071, 1.454, -1.799], [-11.33, 3.634, -1.799], [-7.553, 1.454, -1.799], [-8.812, 3.634, -1.799], [-5.036, 1.454, -1.799], [-6.294, 3.634, -1.799], [-2.518, 1.454, -0.257], [-3.777, 3.634, -0.257], [0.0, 1.454, -0.257], [-1.259, 3.634, -0.257], [-10.071, 1.454, -0.257], [-11.33, 3.634, -0.257], [-7.553, 1.454, -0.257], [-8.812, 3.634, -0.257], [-5.036, 1.454, -0.257], [-6.294, 3.634, -0.257], [-1.259, 2.18, 0.257], [-2.518, 4.361, 0.257], [-11.33, 2.18, 0.257], [0.0, 4.361, 0.257], [-8.812, 2.18, 0.257], [-10.071, 4.361, 0.257], [-6.294, 2.18, 0.257], [-7.553, 4.361, 0.257], [-3.777, 2.18, 0.257], [-5.036, 4.361, 0.257], [-1.259, 2.18, 1.799], [-2.518, 4.361, 1.799], [-11.33, 2.18, 1.799], [0.0, 4.361, 1.799], [-8.812, 2.18, 1.799], [-10.071, 4.361, 1.799], [-6.294, 2.18, 1.799], [-7.553, 4.361, 1.799], [-3.777, 2.18, 1.799], [-5.036, 4.361, 1.799], [0.0, 2.907, 2.313], [-1.259, 0.727, 2.313], [-10.071, 2.907, 2.313], [-11.33, 0.727, 2.313], [-7.553, 2.907, 2.313], [-8.812, 0.727, 2.313], [-5.036, 2.907, 2.313], [-6.294, 0.727, 2.313], [-2.518, 2.907, 2.313], [-3.777, 0.727, 2.313], [-0.002, 2.905, 3.859], [-1.259, 0.72, 3.859], [-10.074, 2.909, 3.855], [-11.332, 0.722, 3.854], [-7.555, 2.907, 3.86], [-8.814, 0.72, 3.856], [-5.038, 2.907, 3.855], [-6.301, 0.724, 3.856], [-2.515, 2.905, 3.859], [-3.777, 0.722, 3.854], [-10.069, 1.453, 4.363], [-11.334, 3.634, 4.368], [-5.041, 1.452, 4.362], [-8.811, 3.632, 4.374], [-6.298, 3.633, 4.369], [-3.776, 3.63, 4.364], [-2.516, 1.449, 4.368], [-0.003, 1.449, 4.369], [-1.258, 3.632, 4.374], [-7.558, 1.452, 4.371], [-11.337, 3.632, 5.905], [-10.071, 1.452, 5.908], [-5.038, 1.452, 5.907], [-3.777, 3.626, 5.902], [-6.298, 3.627, 5.92], [-8.812, 3.631, 5.924], [-2.521, 1.448, 5.919], [-12.59, 1.45, 5.921], [-7.555, 1.451, 5.935], [-1.264, 3.627, 5.93], [-10.078, -0.003, 6.398], [-5.034, -0.005, 6.396], [-11.328, 2.18, 6.404], [-3.781, 2.177, 6.402], [-6.292, 2.181, 6.424], [-8.816, 2.182, 6.427], [-2.526, -0.006, 6.423], [-12.589, 4.357, 6.422], [-7.554, 4.354, 6.441], [-1.263, 2.175, 6.436], [-10.078, 4.36, 7.958], [-5.033, -0.0, 7.962], [-11.331, 2.178, 7.982], [-3.781, 2.18, 7.981], [-2.53, 4.354, 8.03], [-12.581, -0.004, 8.024], [-6.292, 2.181, 8.048], [-8.819, 2.18, 8.049], [-7.557, 4.35, 8.054], [-1.26, 2.176, 8.062], [-5.026, 2.922, 8.424], [-10.085, 2.922, 8.426], [-11.321, 0.731, 8.421], [-3.787, 0.733, 8.417], [-8.827, 0.716, 8.461], [-6.286, 0.716, 8.459], [-1.261, 0.709, 8.472], [-12.581, 2.901, 8.472], [-2.528, 2.898, 8.473], [-7.554, 2.897, 8.497], [-5.399, 0.18, 10.486], [-9.725, 0.149, 10.48], [-1.236, 0.053, 10.595], [-11.706, 2.35, 10.581], [-3.397, 2.38, 10.587], [-7.565, 2.496, 10.756], [-7.564, 0.288, 12.63], [-5.433, 2.407, 12.605], [-9.69, 2.406, 12.635], [-3.358, 0.228, 12.584], [-11.732, 0.219, 12.617], [-1.243, 2.34, 12.564], [-11.788, 2.425, 14.636], [-9.656, 0.244, 14.618], [-7.539, 2.45, 14.609], [-5.432, 0.241, 14.574], [-3.331, 2.427, 14.575], [-1.273, 0.221, 14.578], [-11.806, 0.261, 16.602], [-9.645, 2.42, 16.572], [-7.498, 0.265, 16.594], [-5.416, 2.424, 16.582], [-3.355, 0.255, 16.575], [-1.301, 2.422, 16.609], [-11.776, 2.458, 18.553], [-9.649, 0.243, 18.509], [-7.514, 2.457, 18.551], [-5.4, 0.255, 18.627], [-3.365, 2.439, 18.618], [-1.317, 0.255, 18.628]]}}], "run_times": ["structure search with the learned potential PET-MAD, 2 runs (216 to 242 atoms): 1,054 to 1,167 s each on 16 vCPUs (AMD EPYC).", "r²SCAN relaxation in our DFT code (242 atoms): 703 s on 16 vCPUs (Intel Xeon).", "r²SCAN single point in our DFT code (242 atoms): 330 s on 16 vCPUs (AMD EPYC)."]}